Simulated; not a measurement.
{"series": "Pt through sheets with a divacancy", "what_changes": "the sheet", "about": "These values are gathered from the members' own records, and the series may have further members that aren't given here. A pair of members is compared in the methods that have both. The methods disagree on it if two put it in opposite orders, each by more than any stated margin, and it's otherwise too close to tell if one is within that margin. Signs are counted likewise. A percentage is null where the mean size is within the margin. Agreement between methods doesn't show that they're right.", "quantities": [{"quantity": "the barrier for one neutral atom to pass through, from where it lands on the upper face (0 where it falls into the opening; a low one can hide a deep trap, as it leaves out the energy to get away), in eV", "methods_and_checks": ["Plane-wave PAW DFT in our DFT code, on a neutral, free-standing sheet. r²SCAN+rVV10 (in TaS₂ and NbS₂, rev-vdW-DF2) relaxed the minima and paths, which the learned potential PET-MAD-S 1.6 proposed, and the other functionals are single points at its structures. The barriers are unchecked, as we found no measured one for a metal's passage through a known opening. Against related measurements, mostly on supported sheets or bulk crystals, r²SCAN+rVV10 missed two of our marks. Taking a top under the free atom's energy plus 0.3 eV as passable, it gave 4 of 5 reported outcomes (3 of them inferred with DFT's help), but not the only one that was blocked, Au at bilayer silica. For K on graphene it gave a binding 46% (0.46 eV) stronger, and a height just over 7% lower, than those on graphite, against marks of 25% and 7%. It met our marks on 6 bond lengths in graphene's holes (1.2% off on average; 4 are EXAFS fits of N-doped carbon powders) and on adatoms' sites and magnetism (5 of 6 right, but not Co's site). The search can miss a lower path or minimum. A second one, with other random starts and twice the effort, moved 5 of 58 random cases' barriers by over 0.1 eV: one down by 0.4 eV (53%), and four up by 8 to 14%. Another learned potential led DFT to a barrier over 0.1 eV lower in 2 of 27 (by 4 to 5%), and to such a deeper minimum in 1 of 28 (by 7% of its binding). Cells about twice as large moved 10 barriers by 0.05 eV on average (1.5% of their mean, but 45% of the smallest), and their binding energies by up to 7%, though the cases that depend most on the k-mesh weren't among them. In 4 cases VASP, on the same structures, differed by up to 0.02 eV in the barrier (at most 8%) and up to 0.13 eV in the binding energy (29% of that one)."], "members": [{"member": "graphene", "note": "In r²SCAN+rVV10 the opening holds the atom 6.0 eV more tightly than the perfect sheet does, so getting away costs more than passing.", "r²SCAN+rVV10": 0.14, "HSE06+rVV10": 0.08, "rev-vdW-DF2": 0.18, "RPBE": 0.22}, {"member": "monolayer h-BN", "note": "In r²SCAN+rVV10 the cell's moment is 2 μB at the upper landing and 0 at the top, so the barrier assumes that the spin changes freely on the way. In r²SCAN+rVV10 the opening holds the atom 6.8 eV more tightly than the perfect sheet does, so getting away costs more than passing.", "r²SCAN+rVV10": 0.4, "HSE06+rVV10": 0.29, "rev-vdW-DF2": 0.26, "RPBE": 0.34}], "agreement": {"margin": 0.1, "all methods": {"on_each_member's_sign": {"agree": 1, "disagree": 0, "too_close_to_tell": 1}, "on_each_pair's_order": {"agree": 0, "disagree": 0, "too_close_to_tell": 1}}, "HSE06+rVV10 against r²SCAN+rVV10": {"on_each_member's_sign": {"agree": 1, "disagree": 0, "too_close_to_tell": 1}, "on_each_pair's_order": {"agree": 1, "disagree": 0}, "mean_difference": -0.085, "mean_absolute_difference_as_percent_of_the_mean_size": 31.5, "mean_absolute_difference_in_changes_between_members_as_percent_of_their_mean_size": 19.2}, "rev-vdW-DF2 against r²SCAN+rVV10": {"on_each_member's_sign": {"agree": 2, "disagree": 0}, "on_each_pair's_order": {"agree": 0, "disagree": 0, "too_close_to_tell": 1}, "mean_difference": -0.05, "mean_absolute_difference_as_percent_of_the_mean_size": 33.3, "mean_absolute_difference_in_changes_between_members_as_percent_of_their_mean_size": 69.2}, "RPBE against r²SCAN+rVV10": {"on_each_member's_sign": {"agree": 2, "disagree": 0}, "on_each_pair's_order": {"agree": 1, "disagree": 0}, "mean_difference": 0.01, "mean_absolute_difference_as_percent_of_the_mean_size": 25.9, "mean_absolute_difference_in_changes_between_members_as_percent_of_their_mean_size": 53.8}}}, {"quantity": "the atom's binding energy in the deepest minimum that was found at the opening with the sheet's atoms in their places, from the free atom (positive where it binds), in eV", "methods_and_checks": ["Plane-wave PAW DFT in our DFT code, on a neutral, free-standing sheet. r²SCAN+rVV10 (in TaS₂ and NbS₂, rev-vdW-DF2) relaxed the minima and paths, which the learned potential PET-MAD-S 1.6 proposed, and the other functionals are single points at its structures. The barriers are unchecked, as we found no measured one for a metal's passage through a known opening. Against related measurements, mostly on supported sheets or bulk crystals, r²SCAN+rVV10 missed two of our marks. Taking a top under the free atom's energy plus 0.3 eV as passable, it gave 4 of 5 reported outcomes (3 of them inferred with DFT's help), but not the only one that was blocked, Au at bilayer silica. For K on graphene it gave a binding 46% (0.46 eV) stronger, and a height just over 7% lower, than those on graphite, against marks of 25% and 7%. It met our marks on 6 bond lengths in graphene's holes (1.2% off on average; 4 are EXAFS fits of N-doped carbon powders) and on adatoms' sites and magnetism (5 of 6 right, but not Co's site). The search can miss a lower path or minimum. A second one, with other random starts and twice the effort, moved 5 of 58 random cases' barriers by over 0.1 eV: one down by 0.4 eV (53%), and four up by 8 to 14%. Another learned potential led DFT to a barrier over 0.1 eV lower in 2 of 27 (by 4 to 5%), and to such a deeper minimum in 1 of 28 (by 7% of its binding). Cells about twice as large moved 10 barriers by 0.05 eV on average (1.5% of their mean, but 45% of the smallest), and their binding energies by up to 7%, though the cases that depend most on the k-mesh weren't among them. In 4 cases VASP, on the same structures, differed by up to 0.02 eV in the barrier (at most 8%) and up to 0.13 eV in the binding energy (29% of that one)."], "members": [{"member": "graphene", "r²SCAN+rVV10": 7.72, "HSE06+rVV10": 7.47, "rev-vdW-DF2": 7.09, "RPBE": 5.86}, {"member": "monolayer h-BN", "r²SCAN+rVV10": 8.55, "HSE06+rVV10": 8.25, "rev-vdW-DF2": 8.19, "RPBE": 7.15}], "agreement": {"margin": 0.1, "all methods": {"on_each_member's_sign": {"agree": 2, "disagree": 0}, "on_each_pair's_order": {"agree": 1, "disagree": 0}}, "HSE06+rVV10 against r²SCAN+rVV10": {"on_each_member's_sign": {"agree": 2, "disagree": 0}, "on_each_pair's_order": {"agree": 1, "disagree": 0}, "mean_difference": -0.275, "mean_absolute_difference_as_percent_of_the_mean_size": 3.4, "mean_absolute_difference_in_changes_between_members_as_percent_of_their_mean_size": 6.0}, "rev-vdW-DF2 against r²SCAN+rVV10": {"on_each_member's_sign": {"agree": 2, "disagree": 0}, "on_each_pair's_order": {"agree": 1, "disagree": 0}, "mean_difference": -0.495, "mean_absolute_difference_as_percent_of_the_mean_size": 6.1, "mean_absolute_difference_in_changes_between_members_as_percent_of_their_mean_size": 32.5}, "RPBE against r²SCAN+rVV10": {"on_each_member's_sign": {"agree": 2, "disagree": 0}, "on_each_pair's_order": {"agree": 1, "disagree": 0}, "mean_difference": -1.63, "mean_absolute_difference_as_percent_of_the_mean_size": 20.0, "mean_absolute_difference_in_changes_between_members_as_percent_of_their_mean_size": 55.4}}}]}